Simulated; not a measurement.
{"formula": "La10S19", "space_group": "P4_2/n", "property": "large polarons", "method": {"name": "r²SCAN, by Fröhlich's model and Feynman's solution of it, from the band masses, the Born charges and the vibrations at Γ", "program": "dft", "known_error": "In our tests on six simple semiconductors and halides, the electrons' coupling lay within 20% of the value that follows from measurements in five (listed by Devreese, arXiv:cond-mat/0004497) and was half of it in CuCl (whose measured phonon we took from memory), and holes, edges of d or f bands and compounds of Pb, Bi or Po weren't tested."}, "notes": ["Masses are in electron masses, at the polar phonons' energy from each band edge, and α is the Fröhlich coupling. The model leaves out short-range forces, which can trap a carrier whatever its α."], "caution": "Some of these results are doubtful; see the notes after them.", "values": {"electron_frohlich_coupling": 1.13, "electron_polaron_binding_meV": 38, "electron_polaron_mass_m_e": 0.57, "hole_frohlich_coupling": null, "hole_polaron_binding_meV": null, "hole_polaron_mass_m_e": null, "mean_longitudinal_polar_phonon_meV": 33}, "structure": {"origin_choice": 2, "cell": {"a": 9.164, "c": 16.39}, "sites": [["La", "4e", 0.75, 0.25, 0.113], ["La", "8g", 0.041, 0.1519, 0.3769], ["La", "8g", 0.0562, 0.1465, 0.8986], ["S", "2a", 0.25, 0.25, 0.25], ["S", "4e", 0.75, 0.25, 0.4329], ["S", "8g", 0.0299, 0.6998, 0.2511], ["S", "8g", 0.0485, 0.1509, 0.0754], ["S", "8g", 0.0537, 0.148, 0.5619], ["S", "8g", 0.0822, 0.6098, 0.75]], "relaxed_in": "r²SCAN", "starting_structure": "a calculated one from the Materials Project"}, "ground_state": {"method": "r²SCAN", "program": "dft", "energy_above_hull_meV_per_atom": 0, "magnetic_order": "none"}, "notes_on_the_results": {"notes": ["ε∞ is 7.36 and ε₀ is 18.2, and 1/ε∞ − 1/ε₀, as a mean over directions, is 0.0810. The longitudinal polar modes that screen most lie at about 34 meV.", "Electrons, at Γ: the conductivity mass is 0.46, and α uses ⟨√m⟩² = 0.46. Summed over the polar modes, α is 1.13, and with a mean phonon of 33 meV the length √(ħ/2mω) is 15.8 Å. The polaron is bound by 37.8 meV, and its mass is 0.57.", "Holes, at Γ: by our interpolation, one of their bands is flat, or curves the other way, in some direction, so no mass is given, and the model isn't applied.", "Each band within 0.12 eV of an edge is calculated out to 0.4 Å⁻¹ from it, and interpolated smoothly between the calculated directions. The conductivity mass is from the carriers' mean squared speed in those bands, by Boltzmann's weights. Their kT is set to two fifths of the phonons' energy, so that a parabolic band's current would be carried at that energy.", "For the coupling and the range of masses, a band is taken as a parabola in each direction, which understates α and the polaron's mass where it flattens further out. Where it doesn't reach the phonons' energy, the parabola is fitted where it comes nearest to that, and is rough. In the coupling, a split-off band counts by its Boltzmann factor at 300 K, or is left out if it's over 0.04 eV away and flat in some direction. A polaron's mass is the conductivity mass times the factor that Feynman's whole solution gives for the ellipsoid that best fits its band.", "With so narrow a calculated gap, ε∞ and a light band's mass can be far off, and the polarons' values with them.", "The remaining notes are on the crystal's structure and ground state.", "At its size, the gap in r²SCAN is typically 20 to 40% too narrow, by our tests, and can be under half the real one."]}, "run_times": {"this_property": ["r²SCAN DFPT Γ-point phonons, permittivity and Born charges with their ground state (58 atoms, 18 k-points, further k-points of its own for the field's response): 20 min on 16 vCPUs (Intel Xeon).", "r²SCAN single point with band energies (58 atoms, 18 k-points, bands at 49 k-points): 2.5 min on 16 vCPUs (Intel Xeon).", "r²SCAN single point with band energies (58 atoms, 18 k-points, bands at 169 k-points): 4.4 min on 16 vCPUs (Intel Xeon).", "Together these used 7.1 vCPU-hours."]}}